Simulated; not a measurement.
{"formula": "Na2GeOSe2", "space_group": "Cmc2_1", "property": "band gap", "method": {"name": "HSE06, without phonons or spin–orbit coupling, but for the values that name the coupling", "program": "dft", "known_error": "In our tests on 150 semiconductors to which it gave 1 to 4 eV, HSE06 missed the measured gap by 0.3 eV on average, and was up to about 1 eV too narrow in ionic ones."}, "notes": ["HSE06's band edges were sought on its k-mesh, at points where the ground state's bands lie at or near their edges, and where its own levels pointed to a narrower gap. So a place that symmetry doesn't fix is usually taken from those bands, and is only rough.", "Coordinates of k are in the reciprocal axes of the conventional cell."], "structure": {"cell": {"a": 14.121, "b": 6.939, "c": 5.642}, "sites": [["Na", "8b", 0.1418, 0.2048, 0], ["Ge", "4a", 0, 0.3721, 0.4235], ["O", "4a", 0, 0.4037, 0.0948], ["Se", "8b", 0.1427, 0.2277, 0.5017]], "relaxed_in": "r²SCAN", "starting_structure": "a calculated one, made by putting other elements into a structure from the Materials Project or the Crystallography Open Database and relaxing it with the learned potential PET-OMat"}, "values": {"band_gap_eV": 2.75, "gap_type": "indirect", "valence_top_at": "zone-boundary point k = (1, 0, 0)", "conduction_bottom_at": "Γ", "least_direct_gap_eV": 3.15, "least_direct_gap_at": "near k = (0.09, 0, 0)", "band_gap_with_spin_orbit_eV": 2.73}, "ground_state": {"method": "r²SCAN", "program": "dft", "energy_above_hull_meV_per_atom": 19, "band_gap_eV": 2.2, "magnetic_order": "none"}, "notes_on_the_results": {"notes": ["The gap with spin–orbit coupling is HSE06's, less the 0.02 eV that the coupling takes from the gap in r²SCAN on this structure."]}, "run_times": {"this_property": ["HSE06 single point with band energies (12 atoms, 36 k-points, bands at 2 k-points): 21 s on 16 vCPUs (AMD EPYC).", "r²SCAN+SOC single point with band energies (12 atoms, 36 k-points, with a search for the band edges over many further k-points): 58 s on 16 vCPUs (Intel Xeon).", "Together these used 21 vCPU-minutes.", "Of these, the runs added for a study of the band edges with spin–orbit coupling (methods run: r²SCAN+SOC) used 15 vCPU-minutes.", "A calculation may also rest on runs that weren't added for it."]}}